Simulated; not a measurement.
{"material": "amorphous In₆₅Sn₂₅Si₁₀ oxide", "family": "amorphous oxide semiconductors", "design": {"base": "In", "second": "Si", "second_percent": 10, "third": "Sn", "third_percent": 25, "fourth": null, "fourth_percent": 0}, "nominal_atomic_percent": {"In": 24.3, "O": 62.62, "Si": 3.74, "Sn": 9.35}, "method": "One cell of this glass, which learned potentials quenched from the melt and DFT then relaxed. One cell's values scatter about the glass's. Springs kept the hot anions from pairing. So fast a quench leaves more disorder than a real glass has, and the composition may really crystallise or unmix. VASP then calculated the cells in r²SCAN+rVV10 at one k-point, without spin. A cell counts as relaxed if no force is over 0.15 eV/Å. A learned potential proposes how the ions follow a strain or a field, and directions in which it slides are pinned. That can leave one cell's modulus a fifth too high. The moduli are Voigt's averages, an upper bound. Neighbours are counted within 1.32 times the cation's usual distance to its three nearest anions, and their means are over the cations. The mean bond length averages each kind of bond's median. The formation energy is from the elements' crystals and molecules, whose runs had their own cutoff and k-meshes, with no correction. The electrons' responses are plain r²SCAN's. ε∞ is from our DFT code, by perturbation theory on a 3×3×3 mesh, with the cells as VASP had relaxed them. The ions' part of κ is VASP's, with Born charges from a finite field at one k-point. The spectrum is VASP's, of independent electrons on a 3×3×3 mesh, with the empty bands raised by HSE06's shift. Tauc's line is fitted where α is 30,000 to 200,000 per cm, and no gap is given where it ends well below the cells' lowest transitions. The index is at 633 nm, from our DFT code's ε∞, with that spectrum's dispersion.", "check_against_measurements": {"summary": "Against measurements on dense films and bulk glasses of oxides and oxynitrides, this method's mean error, and its root-mean-square error in a change, were: density 1% low and 5% (45 cases); Young's modulus 18% low and 21% (29 cases); index 1% high and 3% (34 cases); dielectric constant κ 3% low and 37% (76 cases); Tauc gap 13% low and 23% (31 cases, and 1 with no value). Over amorphous materials of all sorts, they were 1% high and 2% for 50 bond lengths, and 1% high and 13% for 53 coordination numbers. No formation energy or thermal conductivity was compared. Those cases had ε∞ from VASP's finite field at one k-point, so the index and κ with our DFT code's ε∞ haven't been compared with measurements.", "properties": {"density": {"bar": "met", "least_change_taken_as_resolved": "12%"}, "Young's modulus": {"bar": "missed, with an error in a change of 21% (23% among films), against a bar of 11% and 64% for predicting no change", "least_change_taken_as_resolved": "26%"}, "refractive index": {"bar": "missed, with an error in a change of 4.1% among films, against a bar of 3.5% and 19% for predicting no change", "least_change_taken_as_resolved": "7%"}, "dielectric constant κ": {"bar": "missed, with an error in a change of 37% (45% among films), against a bar of 15% and 90% for predicting no change", "least_change_taken_as_resolved": "57%"}, "mean bond length": {"bar": "missed, with an error in a change of 2.7% among films, against a bar of 2% and 22% for predicting no change", "least_change_taken_as_resolved": "4%"}, "mean coordination number": {"bar": "missed, with an error in a change of 13% (15% among films), against a bar of 10% and 69% for predicting no change", "least_change_taken_as_resolved": "17%"}}}, "atoms_in_the_cell": {"In": 24, "O": 62, "Si": 3, "Sn": 10}, "density_g_per_cm3": 6.244, "youngs_modulus_gpa": 100.777, "mean_coordination": 5.459, "mean_bond_length_angstrom": 2.089, "formation_energy_ev_per_atom": -1.891, "static_dielectric_constant": 13.428, "refractive_index": 2.059, "bulk_modulus_gpa": 105.434, "shear_modulus_gpa": 37.584, "electronic_dielectric_constant": 4.038, "hse06_gap_between_levels_at_gamma_ev": 2.414, "failures": [], "structure_from_the_learned_potential": {"cubic_cell_side_angstrom": 11.04, "positions_angstrom": {"In": [[5.977, 5.128, 2.49], [5.1, 3.951, 10.627], [0.865, 3.084, 6.69], [0.527, 5.412, 9.857], [4.764, 8.329, 6.376], [2.715, 0.687, 4.394], [7.066, 9.622, 8.03], [4.602, 9.337, 2.927], [8.795, 3.776, 7.231], [1.196, 10.848, 0.572], [10.343, 1.451, 4.241], [8.962, 5.144, 3.68], [2.65, 4.12, 4.137], [10.44, 8.66, 9.166], [10.158, 7.57, 1.184], [6.737, 0.039, 4.832], [11.005, 2.808, 1.301], [4.863, 1.131, 7.413], [6.818, 6.095, 8.223], [2.135, 8.028, 4.276], [5.061, 7.165, 10.655], [7.811, 2.544, 2.337], [3.646, 4.637, 7.754], [9.396, 10.608, 2.144]], "O": [[8.621, 1.24, 0.775], [10.893, 4.547, 7.881], [1.098, 6.383, 0.703], [3.82, 3.429, 6.084], [2.215, 4.274, 9.303], [6.13, 1.788, 5.832], [10.427, 10.35, 4.181], [2.171, 6.276, 3.208], [8.416, 10.459, 6.342], [2.502, 9.882, 3.436], [8.927, 10.17, 9.025], [0.047, 10.484, 6.983], [5.793, 0.671, 0.3], [8.23, 0.806, 3.525], [3.563, 6.697, 7.269], [1.13, 6.972, 8.357], [1.298, 4.127, 2.299], [7.109, 6.576, 10.386], [3.466, 0.266, 9.2], [10.572, 6.195, 2.708], [10.222, 4.206, 10.965], [3.207, 7.797, 9.805], [6.75, 4.424, 6.855], [10.701, 9.512, 0.854], [1.024, 1.748, 10.851], [5.847, 2.978, 1.827], [8.575, 5.17, 8.71], [6.61, 9.179, 3.831], [8.841, 7.928, 4.674], [5.022, 5.448, 9.129], [4.879, 8.79, 0.99], [8.524, 8.62, 2.122], [3.626, 2.711, 0.32], [9.865, 2.118, 6.305], [5.619, 8.997, 9.45], [8.874, 2.05, 8.766], [2.739, 8.961, 7.387], [4.329, 2.757, 8.718], [3.096, 0.436, 6.406], [0.992, 9.979, 9.542], [0.083, 0.898, 2.184], [7.25, 6.581, 3.323], [3.266, 2.28, 3.209], [9.568, 5.126, 5.663], [4.781, 5.555, 0.903], [6.509, 0.57, 8.684], [9.835, 7.822, 7.312], [0.539, 7.785, 5.456], [1.517, 4.923, 5.829], [9.944, 6.946, 10.281], [7.08, 3.391, 10.346], [9.752, 3.155, 3.054], [1.202, 2.138, 4.863], [5.6, 10.248, 6.498], [4.174, 7.969, 4.479], [1.349, 1.684, 8.146], [5.015, 0.305, 3.361], [8.01, 4.729, 1.61], [7.251, 3.854, 4.011], [6.617, 7.765, 7.111], [4.664, 4.844, 4.074], [3.264, 11.002, 0.949]], "Si": [[1.059, 5.719, 2.172], [2.665, 7.601, 8.324], [7.766, 8.095, 3.502]], "Sn": [[2.559, 2.291, 9.711], [5.73, 3.674, 5.322], [11.03, 6.178, 6.608], [4.455, 1.543, 1.77], [10.0, 9.133, 5.702], [1.909, 10.743, 7.887], [8.381, 5.028, 10.693], [7.466, 1.425, 10.192], [9.519, 0.567, 7.648], [4.598, 10.243, 10.598]]}}, "structure_relaxed_by_dft": {"cubic_cell_side_angstrom": 11.01, "positions_angstrom": {"In": [[5.957, 5.118, 2.474], [5.082, 3.942, 10.601], [0.864, 3.077, 6.67], [0.533, 5.381, 9.837], [4.747, 8.321, 6.362], [2.688, 0.682, 4.366], [7.058, 9.603, 8.0], [4.586, 9.304, 2.913], [8.752, 3.763, 7.205], [1.2, 10.799, 0.571], [10.307, 1.439, 4.235], [8.938, 5.127, 3.677], [2.634, 4.108, 4.126], [10.404, 8.638, 9.182], [10.128, 7.54, 1.203], [6.72, 0.043, 4.814], [10.966, 2.782, 1.294], [4.848, 1.136, 7.38], [6.793, 6.098, 8.2], [2.126, 7.994, 4.276], [5.041, 7.147, 10.622], [7.8, 2.542, 2.327], [3.645, 4.626, 7.725], [9.361, 10.575, 2.12]], "O": [[8.616, 1.236, 0.762], [10.862, 4.523, 7.875], [1.104, 6.369, 0.699], [3.798, 3.392, 6.065], [2.218, 4.259, 9.278], [6.13, 1.79, 5.813], [10.399, 10.306, 4.168], [2.175, 6.243, 3.211], [8.394, 10.439, 6.33], [2.477, 9.841, 3.412], [8.906, 10.16, 9.022], [0.047, 10.462, 6.958], [5.787, 0.674, 0.29], [8.206, 0.796, 3.502], [3.557, 6.682, 7.249], [1.122, 6.947, 8.348], [1.304, 4.096, 2.28], [7.087, 6.579, 10.367], [3.455, 0.268, 9.17], [10.558, 6.167, 2.715], [10.196, 4.184, 10.938], [3.188, 7.799, 9.788], [6.708, 4.421, 6.837], [10.648, 9.473, 0.798], [1.017, 1.728, 10.819], [5.836, 2.977, 1.81], [8.55, 5.168, 8.671], [6.587, 9.157, 3.828], [8.825, 7.893, 4.667], [5.004, 5.445, 9.108], [4.897, 8.771, 0.978], [8.499, 8.591, 2.121], [3.608, 2.7, 0.326], [9.828, 2.11, 6.279], [5.598, 8.972, 9.394], [8.862, 2.061, 8.749], [2.718, 8.934, 7.351], [4.321, 2.75, 8.693], [3.081, 0.429, 6.373], [0.997, 9.949, 9.512], [0.096, 0.869, 2.181], [7.216, 6.56, 3.323], [3.269, 2.282, 3.206], [9.543, 5.107, 5.656], [4.741, 5.548, 0.905], [6.497, 0.581, 8.651], [9.794, 7.805, 7.322], [0.533, 7.757, 5.457], [1.526, 4.927, 5.831], [9.898, 6.901, 10.274], [7.068, 3.398, 10.313], [9.738, 3.145, 3.052], [1.193, 2.143, 4.84], [5.581, 10.231, 6.479], [4.164, 7.937, 4.466], [1.335, 1.676, 8.122], [5.002, 0.3, 3.351], [7.998, 4.731, 1.604], [7.236, 3.835, 4.007], [6.612, 7.752, 7.065], [4.642, 4.832, 4.059], [3.263, 10.963, 0.947]], "Si": [[1.071, 5.69, 2.164], [2.651, 7.584, 8.304], [7.739, 8.069, 3.502]], "Sn": [[2.551, 2.279, 9.685], [5.706, 3.666, 5.301], [10.994, 6.159, 6.613], [4.447, 1.539, 1.768], [9.973, 9.104, 5.699], [1.903, 10.715, 7.855], [8.371, 5.044, 10.658], [7.451, 1.436, 10.159], [9.5, 0.572, 7.633], [4.593, 10.218, 10.556]]}}, "run_times": ["r²SCAN response to a field in our DFT code, 4 runs (99 atoms): 26 to 31 s each on one H100."]}